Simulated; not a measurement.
{"formula": "Ba3Fe2NbO9", "space_group": "P-3m1", "property": "magnetic moments under pressure", "method": {"name": "r²SCAN+U (U = 2.5 eV on Fe), from cells of slightly less and more volume with the shape and atoms relaxed, at 0 K", "program": "dft", "known_error": "In our tests of r²SCAN on three strongly magnetic metals, the net moment's fall with pressure was within 12% of the measured one in two of them, but three times too small in YFe₂, and in 29 crystals whose d ln m/d ln V was 1 or more, another meta-GGA found no magnetic order in half, and typically differed by a factor of two in the rest."}, "notes": ["The remaining notes are on the crystal's structure and ground state.", "r²SCAN+U can choose the wrong magnetic order, or give one to a crystal that really has none."], "caution": "The crystal's structure or ground state is in some doubt; see the notes after the results.", "values": {"log_moment_slope_with_log_volume": 0.11, "hydrostatic_bulk_modulus_GPa": 158}, "structure": {"cell": {"a": 5.689, "c": 6.993}, "sites": [["Ba", "1a", 0, 0, 0], ["Ba", "2d", "1/3", "2/3", 0.3271], ["Fe", "2d", "1/3", "2/3", 0.8389], ["Nb", "1b", 0, 0, 0.5], ["O", "3e", 0.5, 0, 0], ["O", "6i", 0.1656, 0.8344, 0.665]], "relaxed_in": "r²SCAN+U (U = 2.5 eV on Fe)", "starting_structure": "a calculated one from the Alexandria database"}, "ground_state": {"method": "r²SCAN+U", "program": "dft", "energy_above_hull_meV_per_atom": 24, "magnetic_order": "ferromagnetic", "kind_of_order_is_decided_in_this_method": false}, "notes_on_the_results": {"notes": ["With 2% less and more volume (steps of 0.02 in ln V), and the shape and atoms relaxed, in the same magnetic order, the pressure changes by +3.31 and −3.01 GPa, which is a bulk modulus of 158 GPa. Each 1% of volume changes a by 0.33% and c by 0.34%.", "The integral of the spin density's size, which is 0.62 μB per atom, changes by −0.22% when squeezed and by +0.23% when stretched, so d ln m/d ln V is 0.11. The net moment doesn't change.", "The remaining notes are on the crystal's structure and ground state.", "The magnetic order is undecided, since the lowest states are too close to rank with confidence.", "The Fe ions lie on a symmetry axis and, by a rough count from the net moment, may have their d level partly filled, and no run started from a Jahn–Teller distortion that alternates from ion to ion. So r²SCAN+U could have missed a gap that needs such a distortion, or an order of the orbitals or charges.", "The crystal comes out as a metal with its U, which suits insulators: a U favours moments, and an order of charges or orbitals that would open a gap can be missed."]}, "run_times": {"this_property": ["r²SCAN+U relaxation in a fixed cell, 5 runs (15 atoms, 525 k-points, spin-polarised): from 17 s (1 step) to 51 s (4 steps) on 16 vCPUs (Intel Xeon), summing to 2.9 min."]}}